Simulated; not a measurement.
{"formula": "Co7NiSi16", "space_group": "Fm-3m", "property": "dilute substitutional solute", "of": {"solute": "Sr"}, "method": {"name": "r²SCAN supercell, relaxed in a fixed cell and corrected for its strain", "program": "dft", "known_error": "In pure non-magnetic metals, plain r²SCAN missed 22 measured heats of solution by 0.13 eV on average and up to 0.5, 32 changes of volume by 0.6 Å³ and up to 3.8, with transition metals' the worst, and 18 bindings with a vacancy by 0.07 eV and up to 0.2, and all three heats at saturation were 0.3 to 0.7 eV too high; no compound was checked."}, "notes": ["One atom of Sr took the place of one of Si or Ni or Co in a supercell of 96 atoms that repeats every 10.6 Å, and the atoms were relaxed in the fixed cell. Each of five unlike sites was calculated.", "No site between the atoms was calculated. Each relaxation kept its starting symmetry, so a lower form with less would have been missed. Zero-point motion and the entropy of vibrations are left out.", "An element's sites are numbered in the order in which the structure lists them."], "structure": {"cell": {"a": 10.639}, "sites": [["Co", "4a", 0, 0, 0], ["Co", "24d", 0, 0.25, 0.25], ["Ni", "4b", 0.5, 0.5, 0.5], ["Si", "32f", 0.1248, 0.1248, 0.1248], ["Si", "32f", 0.3737, 0.3737, 0.3737]], "relaxed_in": "r²SCAN", "starting_structure": "an ordered model of a disordered alloy, made by putting other elements into a structure from the Materials Project or the Crystallography Open Database and relaxing it with the learned potential PET-OMat"}, "values": {"replaces": "Si", "site": ["Si", "32f", 0.3737, 0.3737, 0.3737], "heat_of_solution_from_its_element_eV": 4.56, "chemical_potential_of_the_replaced_atom_for_that_heat_from_its_element_eV": -0.25, "heat_of_solution_at_saturation_eV": 5.41, "change_of_volume_Å3_per_solute_atom": 20.1}, "ground_state": {"method": "r²SCAN", "program": "dft", "energy_above_hull_meV_per_atom": 0, "magnetic_order": "none"}, "notes_on_the_results": {"notes": ["Its heat of solution on Si2 is 4.56 eV, counted from fcc Sr (space group Fm-3m, ferromagnetic in r²SCAN, unlike the real metal; the moments lower it by about 8 meV per atom). That is for the growth of the host that favours the solute most, with a chemical potential, counted from the element at 0 K, of −0.25 eV for Si, in equilibrium with solid Co₃NiSi₈ from our own calculations and solid CoSi from the Materials Project. It would be 4.66 eV on Si1, 4.67 eV on Ni, 5.04 eV on Co1 and 5.22 eV on Co2, in the growth that favours each. So those differences aren't site preferences. In a growth in which the host is poorest in Si, the Sr prefers the site of Si2 to that of Ni by 0.67 eV. In a growth in which the host is poorest in Ni, the Sr prefers the site of Ni to that of Si2 by 0.14 eV. In a growth in which the host is poorest in Co, the Sr prefers the site of Ni to that of Si2 by 0.09 eV. At saturation the heat on Si2 is 5.41 eV, with chemical potentials, counted from the elements at 0 K, of −0.85 eV for Sr and −0.25 eV for Si, in equilibrium with solid CoSi from the Materials Project, solid SrSi from the Materials Project and solid SrNiSi₂ from Alexandria. That heat depends on how stable solid SrNiSi₂ really is, for which only a predicted structure was used. The higher that is, the less dissolves.", "Relaxing moves the nearest atoms: 3 Co by 0.19 Å outwards on average; 1 Ni by 0.20 Å outwards; 6 Si by 0.17 Å outwards on average. By the cell's stress and the host's bulk modulus, each atom of Sr would swell the crystal by 20.1 Å³, or 160% of a mean atom's volume. For the fixed cell's strain, 0.13 eV has been taken off its energy there. For so large a misfit, larger cells changed the heats by up to 0.2 eV in our tests. No moment was put on the solute."]}, "run_times": {"this_property": ["Choice of a supercell: 3 s on 16 vCPUs (Intel Xeon).", "r²SCAN single point, 13 runs: from 8 s (24 atoms, 8×8×8 k-mesh) to 2.8 min (96 atoms, 128 k-points) on 16 vCPUs (AMD EPYC), summing to 16 min.", "r²SCAN relaxation in a fixed cell, 10 runs (96 atoms, 3×3×3 k-mesh): from 32 s to 1.7 min (both of those: 4 steps) on 16 vCPUs (AMD EPYC), summing to 10 min.", "Together these used 7.0 vCPU-hours.", "Its runs, timed or not, include those on the perfect crystal, but not any shared ones behind its elements' energies and its competing phases."]}}